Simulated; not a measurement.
{"material": "amorphous Ge₄₄In₁₁Se₂₆Te₁₉", "family": "selector and phase-change alloys", "design": {"base": "Ge", "second": "Se", "second_percent": 26, "third": "In", "third_percent": 11, "fourth": "Te", "fourth_percent": 19}, "nominal_atomic_percent": {"Ge": 44.0, "In": 11.0, "Se": 26.0, "Te": 19.0}, "method": "One cell of this glass, which learned potentials quenched from the melt and DFT then relaxed. One cell's values scatter about the glass's. The melts were cooled under a load, which was chosen to bring six trial glasses near their measured densities. So fast a quench leaves more disorder than a real glass has, and the composition may really crystallise or unmix. VASP then calculated the cells in r²SCAN+rVV10 at one k-point, without spin. A learned potential proposes how the ions follow a strain or a field, and directions in which it slides are pinned. That can leave one cell's modulus a fifth too high. The moduli are Voigt's averages, an upper bound. Neighbours are counted within 0.4 Å of the sum of their covalent radii but not across four-membered rings, and their means are over the atoms. The mean bond length averages each kind of bond's median. The formation energy is from the elements' crystals and molecules, with no correction. The electrons' responses are plain r²SCAN's. The spectrum is of independent electrons on a finer mesh, with the empty bands raised by HSE06's shift. Tauc's line is fitted where α is 100,000 to 400,000 per cm. The index is at 1550 nm, from that spectrum alone. The index leaves out the defects' absorption, below the Tauc gap or under 0.25 eV in r²SCAN. A nearly gapless cell's index can be a fifth from the others'.", "check_against_measurements": {"summary": "Against measurements on chalcogenide films and glasses, this method's mean error, and its root-mean-square error in a change, were: density 3% low and 4% (32 cases, and 1 with no value); Young's modulus 14% low and 20% (32 cases); index 7% high and 11% (18 cases); dielectric constant κ 4% high and 24% (8 cases, and 2 with no value); Tauc gap 22% low and 29% (27 cases). Over amorphous materials of all sorts, they were 1% high and 2% for 50 bond lengths, and 1% high and 13% for 53 coordination numbers. Between like materials the Tauc gap did no better than predicting no change. There were too few cases to judge dielectric constant κ. No formation energy or thermal conductivity was compared.", "properties": {"density": {"bar": "met", "least_change_taken_as_resolved": "10%"}, "Young's modulus": {"bar": "missed, with an error in a change of 20%, against a bar of 13% and 44% for predicting no change", "least_change_taken_as_resolved": "22%"}, "refractive index": {"bar": "missed, with an error in a change of 11%, against a bar of 3.5% and 22% for predicting no change", "least_change_taken_as_resolved": "13%"}, "mean bond length": {"bar": "missed, with an error in a change of 2.7% among films, against a bar of 2% and 22% for predicting no change", "least_change_taken_as_resolved": "4%"}, "mean coordination number": {"bar": "missed, with an error in a change of 13% (15% among films), against a bar of 10% and 69% for predicting no change", "least_change_taken_as_resolved": "17%"}}, "failed": {"Tauc gap, between like materials": "an error in a change of 29%, against a bar of 9% and 24% for predicting no change"}}, "atoms_in_the_cell": {"Ge": 44, "In": 10, "Se": 26, "Te": 19}, "density_g_per_cm3": 5.397, "youngs_modulus_gpa": 37.583, "mean_coordination": 3.253, "mean_bond_length_angstrom": 2.637, "formation_energy_ev_per_atom": -0.096, "refractive_index": 4.499, "bulk_modulus_gpa": 29.016, "shear_modulus_gpa": 14.634, "hse06_gap_between_levels_at_gamma_ev": 0.343, "failures": ["It gave no response to a field. Its gap in r²SCAN is under 0.25 eV, which is too narrow for a finite field."], "structure_from_the_learned_potential": {"cubic_cell_side_angstrom": 13.968, "positions_angstrom": {"Ge": [[0.471, 7.664, 4.338], [3.909, 13.519, 10.736], [5.207, 12.135, 7.801], [7.029, 7.092, 9.722], [3.498, 10.192, 2.848], [9.056, 6.118, 12.997], [3.431, 2.342, 2.316], [6.184, 8.292, 4.535], [13.253, 10.293, 9.079], [9.642, 0.219, 7.52], [13.956, 5.243, 3.838], [4.904, 1.741, 9.797], [2.051, 11.948, 6.497], [2.758, 9.756, 7.416], [4.878, 9.839, 8.761], [9.643, 2.625, 5.105], [11.075, 7.904, 6.607], [9.562, 4.703, 6.647], [6.916, 12.512, 13.138], [1.97, 8.233, 2.488], [12.945, 1.98, 0.914], [1.147, 2.179, 7.365], [3.321, 6.193, 2.125], [1.817, 4.238, 2.389], [1.243, 7.991, 6.707], [0.765, 2.215, 11.24], [3.069, 13.323, 8.353], [12.196, 12.169, 7.76], [7.125, 3.186, 10.047], [10.365, 8.097, 11.783], [3.281, 12.267, 4.389], [13.634, 4.279, 10.181], [3.053, 11.682, 0.477], [2.348, 5.89, 7.309], [4.902, 5.886, 4.03], [11.825, 10.238, 11.136], [0.412, 4.476, 7.85], [4.208, 1.54, 13.952], [2.431, 0.52, 3.596], [4.146, 5.509, 9.03], [12.796, 10.352, 1.079], [10.559, 13.549, 2.788], [5.468, 11.498, 11.106], [11.164, 4.435, 10.374]], "In": [[5.916, 3.887, 0.093], [8.778, 11.386, 0.775], [1.482, 9.191, 12.105], [12.775, 13.681, 4.319], [10.307, 6.981, 2.927], [7.122, 0.422, 3.582], [13.15, 5.697, 13.836], [8.488, 10.654, 8.984], [6.162, 7.918, 13.829], [10.277, 0.263, 12.17]], "Se": [[12.73, 1.231, 12.523], [13.49, 11.072, 12.703], [12.045, 5.082, 2.282], [7.809, 0.766, 12.759], [13.292, 8.051, 8.157], [8.809, 12.018, 3.387], [10.604, 12.254, 10.448], [1.596, 10.534, 9.683], [10.837, 4.378, 12.82], [11.44, 1.321, 6.152], [3.04, 4.81, 5.322], [5.786, 9.47, 2.25], [3.793, 8.773, 5.009], [8.971, 6.591, 5.234], [4.05, 6.047, 13.865], [6.767, 8.843, 7.664], [7.19, 5.047, 11.76], [13.728, 11.603, 5.708], [7.064, 12.906, 9.113], [0.707, 1.602, 5.019], [0.838, 3.614, 0.203], [4.457, 7.463, 10.323], [11.106, 12.84, 0.543], [7.839, 1.35, 6.162], [0.338, 8.187, 0.679], [3.95, 10.037, 12.842]], "Te": [[6.471, 4.741, 7.885], [0.005, 0.682, 9.126], [3.449, 3.686, 10.852], [9.724, 2.271, 9.659], [12.442, 4.978, 6.12], [10.422, 9.005, 0.644], [10.159, 10.64, 6.755], [10.082, 6.551, 9.277], [0.55, 13.705, 1.911], [2.222, 13.753, 12.734], [5.654, 3.272, 3.364], [5.739, 12.223, 5.219], [3.754, 1.674, 7.253], [0.007, 6.676, 11.327], [5.266, 13.272, 1.177], [12.155, 8.882, 4.158], [8.018, 9.345, 11.433], [8.121, 5.67, 1.502], [9.522, 1.991, 2.465]]}}, "structure_relaxed_by_dft": {"cubic_cell_side_angstrom": 13.949, "positions_angstrom": {"Ge": [[0.442, 7.689, 4.381], [4.05, 13.513, 10.721], [5.238, 12.316, 7.681], [7.092, 7.144, 9.594], [3.399, 10.109, 2.935], [8.955, 6.144, 13.238], [3.373, 2.278, 2.174], [6.177, 8.246, 4.334], [13.273, 10.367, 9.12], [9.678, 0.169, 7.416], [13.932, 5.281, 3.832], [4.932, 1.783, 9.77], [2.032, 11.988, 6.563], [2.643, 9.893, 7.698], [4.926, 10.032, 8.73], [9.713, 2.861, 5.084], [11.059, 7.879, 6.539], [9.205, 4.817, 7.023], [7.024, 12.66, 13.048], [1.911, 8.152, 2.484], [12.919, 1.902, 0.856], [1.165, 2.194, 7.2], [3.296, 6.126, 2.148], [1.763, 4.179, 2.366], [1.284, 8.088, 6.748], [0.752, 2.222, 11.116], [3.08, 13.448, 8.345], [12.188, 12.246, 7.774], [7.146, 3.108, 10.247], [10.436, 8.118, 11.851], [3.14, 12.265, 4.385], [13.5, 4.249, 10.134], [3.221, 11.709, 0.426], [2.325, 5.941, 7.371], [4.888, 5.756, 4.082], [11.834, 10.19, 11.143], [0.375, 4.475, 7.794], [4.086, 1.539, 13.669], [2.327, 0.513, 3.51], [4.138, 5.469, 9.052], [12.861, 10.268, 1.033], [10.509, 13.559, 2.763], [5.64, 11.537, 11.009], [11.025, 4.261, 10.402]], "In": [[5.85, 3.945, 0.018], [8.751, 11.335, 0.772], [2.31, 8.282, 12.157], [12.707, 13.669, 4.281], [10.144, 6.852, 3.043], [7.176, 0.48, 3.697], [13.013, 5.619, 13.813], [8.494, 10.707, 8.936], [6.256, 7.955, 13.873], [10.3, 0.254, 12.256]], "Se": [[12.781, 1.106, 12.454], [13.486, 10.906, 12.664], [11.976, 5.008, 2.348], [7.934, 0.975, 13.005], [13.258, 8.15, 8.125], [8.746, 12.066, 3.415], [10.476, 12.187, 10.554], [1.625, 10.469, 9.849], [10.721, 4.283, 12.849], [11.43, 1.375, 6.095], [2.874, 4.851, 5.32], [5.713, 9.665, 2.228], [3.905, 8.791, 5.064], [8.854, 6.701, 5.474], [3.987, 6.193, 13.828], [6.74, 8.956, 7.555], [7.192, 5.191, 11.755], [13.707, 11.655, 5.736], [7.202, 13.041, 8.847], [0.582, 1.683, 4.842], [0.809, 3.592, 0.162], [4.525, 7.484, 10.26], [11.142, 12.763, 0.603], [7.884, 1.438, 6.171], [0.362, 8.079, 0.646], [4.378, 10.266, 12.81]], "Te": [[6.509, 4.494, 7.913], [0.07, 0.632, 9.008], [3.386, 3.621, 10.894], [9.678, 2.067, 9.673], [12.445, 4.919, 6.025], [10.46, 8.923, 0.612], [10.227, 10.613, 6.751], [10.022, 6.417, 9.169], [0.482, 13.588, 1.819], [2.189, 13.595, 12.587], [5.491, 3.067, 3.515], [5.678, 12.288, 5.062], [3.746, 1.693, 7.026], [13.762, 6.617, 11.231], [5.324, 13.413, 1.085], [12.069, 8.856, 4.099], [8.009, 9.243, 11.319], [7.97, 5.436, 1.791], [9.357, 1.932, 2.398]]}}, "run_times": ["melt and quench on a learned NEP in LAMMPS, and an anneal on PET-MAD-S 1.6, 6 runs (95 to 101 atoms): 986 to 1,119 s each on 4 vCPUs (AMD EPYC).", "r²SCAN+rVV10 relaxation in VASP, 6 runs (95 to 101 atoms): 475 to 1,009 s each on 16 vCPUs (AMD EPYC).", "r²SCAN response to a field in VASP, 2 runs (95 to 101 atoms): 1,806 to 2,354 s each on 16 vCPUs (AMD EPYC).", "r²SCAN+rVV10 force constants in VASP, 2 runs (95 to 101 atoms): 493 to 784 s each on 16 vCPUs (AMD EPYC, Intel Xeon).", "r²SCAN+rVV10 elastic constants in VASP, 6 runs (95 to 101 atoms): 633 to 2,780 s each on 16 vCPUs (AMD EPYC, Intel Xeon).", "HSE06 levels in VASP, 4 runs (95 to 101 atoms): 131 to 185 s each on 16 vCPUs (AMD EPYC).", "r²SCAN optical spectrum in VASP, 4 runs (95 to 101 atoms): 354 to 544 s each on 16 vCPUs (AMD EPYC).", "r²SCAN response to a field in VASP, with no result, 2 runs: 88 to 4,293 s each on 16 vCPUs (AMD EPYC)."]}